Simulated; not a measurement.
{"series": "Core levels after adsorption of ammonia and the methylamines on TiN(111), with a full layer of O in the places of the next N, and H on one O in three", "what_changes": "the number of methyl groups", "about": "These values are gathered from the members' own records, and the series may have further members that aren't given here. A pair of members is compared in the methods that have both. The methods disagree on it if two put it in opposite orders, each by more than any stated margin, and it's otherwise too close to tell if one is within that margin. Signs are counted likewise. A percentage is null where the mean size is within the margin. Agreement between methods doesn't show that they're right.", "quantities": [{"quantity": "N 1s binding energy from the Fermi level, in eV", "methods_and_checks": ["Plane-wave PAW DFT in VASP 6.6.1, as the difference of total energies with and without a core hole, corrected on a surface for the hole's periodic images. Each functional takes the same structure, which r²SCAN+rVV10 in our DFT code relaxed, mostly from a learned potential's proposal. Each element's binding energies are tied to one measured line, so the functionals' agreement on their size shows little, and it's their changes between members that test them. The runs have a frozen core, and on our test molecules r²SCAN's 2p shifts of Al, Si, P and S were on average 6 to 7% larger than all-electron PySCF's, by up to 0.6 eV, and some metals' were off by as large a share or more. A small shift whose initial- and final-state parts nearly cancel can be off by a larger one. A member with unlike atoms of an element gives the sort that its note names. Unless the quantity names an element, that atom can be of another element from one member to the next, as the one that binds comes first. Outside metals each face has its own zero, its vacuum level, so a change of binding energy between faces includes that of their potentials, and spectra wouldn't show it as it stands. Members can differ in their site and coverage, and their own records have the known errors."], "members": [{"member": "HNMe2", "note": "1s of N in HNMe2, bonded to 2 H and 2 C; its own record has a doubt; its sort is unchecked against measurements. With a hole in every cell the work function is under 2 eV, so the species probably draws too many electrons.", "r²SCAN": 401.77, "RPBE": 401.64, "PBEsol": 401.7}, {"member": "NMe3", "note": "1s of N in NMe3 (which has no bond to the surface), bonded to H and 3 C; its own record has a doubt; its sort is unchecked against measurements. With a hole in every cell the work function is under 2 eV, so the species probably draws too many electrons.", "r²SCAN": 402.74, "RPBE": 402.62, "PBEsol": 402.67}], "agreement": {"margin": 0.1, "all methods": {"on_each_member's_sign": {"agree": 2, "disagree": 0}, "on_each_pair's_order": {"agree": 1, "disagree": 0}}, "RPBE against r²SCAN": {"on_each_member's_sign": {"agree": 2, "disagree": 0}, "on_each_pair's_order": {"agree": 1, "disagree": 0}, "mean_difference": -0.125, "mean_absolute_difference_as_percent_of_the_mean_size": 0.0, "mean_absolute_difference_in_changes_between_members_as_percent_of_their_mean_size": 1.0}, "PBEsol against r²SCAN": {"on_each_member's_sign": {"agree": 2, "disagree": 0}, "on_each_pair's_order": {"agree": 1, "disagree": 0}, "mean_difference": -0.07, "mean_absolute_difference_as_percent_of_the_mean_size": 0.0, "mean_absolute_difference_in_changes_between_members_as_percent_of_their_mean_size": 0.0}}}, {"quantity": "shift of the named atom's line from the free molecule's, in eV", "methods_and_checks": ["Plane-wave PAW DFT in VASP 6.6.1, as the difference of total energies with and without a core hole, corrected on a surface for the hole's periodic images. Each functional takes the same structure, which r²SCAN+rVV10 in our DFT code relaxed, mostly from a learned potential's proposal. Each element's binding energies are tied to one measured line, so the functionals' agreement on their size shows little, and it's their changes between members that test them. The runs have a frozen core, and on our test molecules r²SCAN's 2p shifts of Al, Si, P and S were on average 6 to 7% larger than all-electron PySCF's, by up to 0.6 eV, and some metals' were off by as large a share or more. A small shift whose initial- and final-state parts nearly cancel can be off by a larger one. A member with unlike atoms of an element gives the sort that its note names. Unless the quantity names an element, that atom can be of another element from one member to the next, as the one that binds comes first. Outside metals each face has its own zero, its vacuum level, so a change of binding energy between faces includes that of their potentials, and spectra wouldn't show it as it stands. Members can differ in their site and coverage, and their own records have the known errors."], "members": [{"member": "HNMe2", "note": "1s of N in HNMe2, bonded to 2 H and 2 C; counted from free HNMe2's N bonded to H and 2 C; its own record has a doubt; its sort is unchecked against measurements. With a hole in every cell the work function is under 2 eV, so the species probably draws too many electrons.", "r²SCAN": 0.39, "RPBE": 0.15, "PBEsol": 0.29}, {"member": "NMe3", "note": "1s of N in NMe3 (which has no bond to the surface), bonded to H and 3 C; counted from free NMe3's N bonded to 3 C; its own record has a doubt; its sort is unchecked against measurements. With a hole in every cell the work function is under 2 eV, so the species probably draws too many electrons.", "r²SCAN": 1.47, "RPBE": 1.23, "PBEsol": 1.32}], "agreement": {"margin": 0.1, "all methods": {"on_each_member's_sign": {"agree": 2, "disagree": 0}, "on_each_pair's_order": {"agree": 1, "disagree": 0}}, "RPBE against r²SCAN": {"on_each_member's_sign": {"agree": 2, "disagree": 0}, "on_each_pair's_order": {"agree": 1, "disagree": 0}, "mean_difference": -0.24, "mean_absolute_difference_as_percent_of_the_mean_size": 25.8, "mean_absolute_difference_in_changes_between_members_as_percent_of_their_mean_size": 0.0}, "PBEsol against r²SCAN": {"on_each_member's_sign": {"agree": 2, "disagree": 0}, "on_each_pair's_order": {"agree": 1, "disagree": 0}, "mean_difference": -0.125, "mean_absolute_difference_as_percent_of_the_mean_size": 13.4, "mean_absolute_difference_in_changes_between_members_as_percent_of_their_mean_size": 4.6}}}, {"quantity": "C 1s binding energy from the Fermi level, in eV", "methods_and_checks": ["Plane-wave PAW DFT in VASP 6.6.1, as the difference of total energies with and without a core hole, corrected on a surface for the hole's periodic images. Each functional takes the same structure, which r²SCAN+rVV10 in our DFT code relaxed, mostly from a learned potential's proposal. Each element's binding energies are tied to one measured line, so the functionals' agreement on their size shows little, and it's their changes between members that test them. The runs have a frozen core, and on our test molecules r²SCAN's 2p shifts of Al, Si, P and S were on average 6 to 7% larger than all-electron PySCF's, by up to 0.6 eV, and some metals' were off by as large a share or more. A small shift whose initial- and final-state parts nearly cancel can be off by a larger one. A member with unlike atoms of an element gives the sort that its note names. Unless the quantity names an element, that atom can be of another element from one member to the next, as the one that binds comes first. Outside metals each face has its own zero, its vacuum level, so a change of binding energy between faces includes that of their potentials, and spectra wouldn't show it as it stands. Members can differ in their site and coverage, and their own records have the known errors."], "members": [{"member": "HNMe2", "note": "1s of C in HNMe2, bonded to 3 H and N; its own record has a doubt; its sort is unchecked against measurements. With a hole in every cell the work function is under 2 eV, so the species probably draws too many electrons.", "r²SCAN": 287.48, "RPBE": 287.27, "PBEsol": 287.28}, {"member": "NMe3", "note": "1s of C in NMe3 (which has no bond to the surface), bonded to 3 H and N; its own record has a doubt; its sort is unchecked against measurements. With a hole in every cell the work function is under 2 eV, so the species probably draws too many electrons.", "r²SCAN": 287.68, "RPBE": 287.5, "PBEsol": 287.49}], "agreement": {"margin": 0.1, "all methods": {"on_each_member's_sign": {"agree": 2, "disagree": 0}, "on_each_pair's_order": {"agree": 1, "disagree": 0}}, "RPBE against r²SCAN": {"on_each_member's_sign": {"agree": 2, "disagree": 0}, "on_each_pair's_order": {"agree": 1, "disagree": 0}, "mean_difference": -0.195, "mean_absolute_difference_as_percent_of_the_mean_size": 0.1, "mean_absolute_difference_in_changes_between_members_as_percent_of_their_mean_size": 15.0}, "PBEsol against r²SCAN": {"on_each_member's_sign": {"agree": 2, "disagree": 0}, "on_each_pair's_order": {"agree": 1, "disagree": 0}, "mean_difference": -0.195, "mean_absolute_difference_as_percent_of_the_mean_size": 0.1, "mean_absolute_difference_in_changes_between_members_as_percent_of_their_mean_size": 5.0}}}]}